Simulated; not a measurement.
{"formula": "Sc2NiPdSb2", "space_group": "Pm", "property": "Bader charges", "method": {"name": "r²SCAN, with Bader's analysis of the density", "program": "our DFT code", "known_error": "In our tests on over 100 crystals, our DFT code's and VASP's mean charges of an element differed by 0.01 e in the median, and by about 0.3 e at most, in perchlorates, where our DFT code's match a calculation with all the electrons."}, "notes": ["Sites are numbered by element in the order of the structure's list, and are given only where an element's atoms differ by 0.05 e or more.", "A Bader charge is not an oxidation state: in a salt it's usually smaller, and in an alloy it also counts how the atoms share the space.", "Our own script averages the atoms' charges, and gives any maximum of the density on a bond between two like atoms of a non-metal or metalloid to those atoms.", "The values leave out spin–orbit coupling."], "caution": "The crystal's structure or ground state is in some doubt; see the notes after the results.", "structure": {"cell": {"a": 7.622, "b": 4.387, "c": 14.574, "beta": 99.81}, "sites": [["Sc", "1a", 0, 0, 0], ["Sc", "1a", 0.2441, 0, 0.751], ["Sc", "1a", 0.4924, 0, 0.502], ["Sc", "1a", 0.7467, 0, 0.2447], ["Sc", "1b", 0.0031, 0.5, 0.5034], ["Sc", "1b", 0.2461, 0.5, 0.2447], ["Sc", "1b", 0.5013, 0.5, 0.0024], ["Sc", "1b", 0.7577, 0.5, 0.7551], ["Ni", "1a", 0.1854, 0, 0.5652], ["Ni", "1a", 0.6874, 0, 0.0619], ["Ni", "1a", 0.9401, 0, 0.8156], ["Ni", "1b", 0.1864, 0.5, 0.0612], ["Pd", "1a", 0.4327, 0, 0.3095], ["Pd", "1b", 0.4369, 0.5, 0.8143], ["Pd", "1b", 0.6864, 0.5, 0.566], ["Pd", "1b", 0.9363, 0.5, 0.3103], ["Sb", "1a", 0.1238, 0, 0.3809], ["Sb", "1a", 0.3713, 0, 0.1183], ["Sb", "1a", 0.6349, 0, 0.879], ["Sb", "1a", 0.8832, 0, 0.631], ["Sb", "1b", 0.119, 0.5, 0.8784], ["Sb", "1b", 0.3644, 0.5, 0.6245], ["Sb", "1b", 0.6236, 0.5, 0.3756], ["Sb", "1b", 0.8731, 0.5, 0.1191]], "relaxed_in": "r²SCAN", "starting_structure": "a calculated one from the Open Quantum Materials Database"}, "values": {"mean_charges_e": {"Sc": 1.58, "Ni": -0.81, "Pd": -1.15, "Sb": -0.6}, "charges_of_unlike_sites_e": {"Sb1": -0.53, "Sb2": -0.69, "Sb3": -0.6, "Sb4": -0.6, "Sb5": -0.66, "Sb6": -0.6, "Sb7": -0.46, "Sb8": -0.68}, "mean_basin_volumes_Å3": {"Sc": 11.5, "Ni": 17.1, "Pd": 22.3, "Sb": 28.9}}, "ground_state": {"method": "r²SCAN", "program": "our DFT code", "energy_above_hull_meV_per_atom": 11, "magnetic_order": "none"}, "notes_on_the_results": {"notes": ["The remaining notes are on the crystal's structure and ground state.", "The ground state's band edges weren't searched for again with spin–orbit coupling, so its gap with that may be too wide.", "Without spin–orbit coupling, a narrow gap in r²SCAN of a compound of Sb, Te, Hg or Tl can be too wide as well as too narrow."]}, "run_times": {"this_property": ["Our DFT code, r²SCAN single point with Bader charges (24 atoms, 80 k-points): 61 s on 16 vCPUs (AMD EPYC)."]}}